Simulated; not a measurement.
{"formula": "MgHg2Te3", "space_group": "Cc", "property": "Seebeck coefficient against doping and temperature", "of": {"carriers": "electrons"}, "method": {"name": "Boltzmann equation at a constant relaxation time, on r²SCAN's bands with spin–orbit coupling and without rVV10", "program": "The DFT code and BoltzTraP2 26.3.1", "known_error": "In our tests on 18 doped crystals with gaps under 1 eV in r²SCAN, it missed 76 measured coefficients by 24 μV/K in the median, and nine in ten by under 100."}, "notes": ["BoltzTraP2 interpolated the bands from 342 k-points that symmetry leaves distinct, and misses further points near the edges by about 1 meV.", "The undoped values hang on the gap, and the coefficient above all on the assumption that electrons and holes have the same relaxation time. At 300 K they hold only for a perfect crystal, since a real one's defects can outnumber so few carriers. At 300 K the coefficient can be tens of μV/K off, since the sums count no state over 18 kT from the Fermi level.", "Each mass is that of one parabolic band with as many electrons and the same conductivity or Seebeck coefficient. Those are of the electrons alone, and count the undoped crystal's own among them.", "The values without an axis are for grains of all orientations side by side. In so low a symmetry the axes are the conductivity's principal ones, which are found anew at each doping and temperature.", "While one sign of carrier conducts, the coefficient depends on how the relaxation time changes with energy, and not on its length. The second set of values has scattering in proportion to the density of states, which in doped crystals missed measurements by more, nearly always falling short, and sometimes had the wrong sign.", "Doping only moves the Fermi level in the static crystal's bands, which is crude at 10²¹ per cm³. Phonon drag and polarons are left out, and whether the crystal can be so doped or so heated isn't calculated.", "The remaining notes are on the crystal's structure and ground state.", "The ground state's two gaps alone don't show whether spin–orbit coupling has inverted the bands.", "Without spin–orbit coupling, a narrow gap in r²SCAN+rVV10 of a compound of Sb, Te, Hg or Tl can be too wide as well as too narrow.", "With spin–orbit coupling a gap in r²SCAN+rVV10 is usually too narrow, unless the bands are inverted, so it needn't be nearer the real one than the gap without."], "caution": "Some of these results are doubtful; see the notes after them.", "values": {"net_doping_per_cm3": [1e+18, 1e+19, 1e+20, 1e+21], "seebeck_coefficient_microvolt_per_K": {"300 K": [-157, -52, null, null], "600 K": [-246, -102, null, null], "900 K": [-228, -147, null, null]}, "seebeck_coefficient_with_scattering_by_density_of_states_microvolt_per_K": {"300 K": [-100, -13, null, null], "600 K": [-176, -37, null, null], "900 K": [-196, -67, null, null]}, "seebeck_coefficient_by_axis_microvolt_per_K": {"best conducting": {"300 K": [-157, -52, null, null], "600 K": [-246, -102, null, null], "900 K": [-229, -148, null, null]}, "second": {"300 K": [-156, -52, null, null], "600 K": [-246, -102, null, null], "900 K": [-227, -146, null, null]}, "third": {"300 K": [-157, -52, null, null], "600 K": [-246, -102, null, null], "900 K": [-229, -146, null, null]}}, "conductivity_over_relaxation_time_1e18_per_ohm_m_s": {"300 K": [0.36, 2.6, null, null], "600 K": [0.31, 2.4, null, null], "900 K": [0.41, 2.2, null, null]}, "conductivity_over_relaxation_time_by_axis_1e18_per_ohm_m_s": {"best conducting": {"300 K": [0.38, 2.6, null, null], "600 K": [0.32, 2.5, null, null], "900 K": [0.42, 2.2, null, null]}, "second": {"300 K": [0.37, 2.5, null, null], "600 K": [0.31, 2.4, null, null], "900 K": [0.41, 2.2, null, null]}, "third": {"300 K": [0.35, 2.5, null, null], "600 K": [0.3, 2.3, null, null], "900 K": [0.4, 2.1, null, null]}}, "undoped_seebeck_coefficient_microvolt_per_K": {"300 K": -594, "600 K": -286, "900 K": -188}, "undoped_seebeck_coefficient_with_scattering_by_density_of_states_microvolt_per_K": {"300 K": -744, "600 K": -360, "900 K": -235}, "undoped_seebeck_coefficient_by_axis_microvolt_per_K": {"best conducting": {"300 K": -584, "600 K": -285, "900 K": -189}, "second": {"300 K": -596, "600 K": -285, "900 K": -184}, "third": {"300 K": -603, "600 K": -289, "900 K": -190}}, "undoped_conductivity_over_relaxation_time_1e18_per_ohm_m_s": {"300 K": 0.00016, "600 K": 0.037, "900 K": 0.28}, "undoped_conductivity_over_relaxation_time_by_axis_1e18_per_ohm_m_s": {"best conducting": {"300 K": 0.00017, "600 K": 0.038, "900 K": 0.28}, "second": {"300 K": 0.00016, "600 K": 0.037, "900 K": 0.28}, "third": {"300 K": 0.00016, "600 K": 0.036, "900 K": 0.27}}, "undoped_carriers_of_each_sign_per_cm3": {"300 K": 370000000000000.0, "600 K": 1e+17, "900 K": 9.1e+17}, "fermi_level_above_the_conduction_band_bottom_eV": {"300 K": [0.04, 0.2, null, null], "600 K": [0.0, 0.18, null, null], "900 K": [-0.04, 0.15, null, null]}, "conductivity_mass_in_electron_masses": {"300 K": [0.077, 0.11, null, null], "600 K": [0.091, 0.12, null, null], "900 K": [0.11, 0.13, null, null]}, "seebeck_mass_in_electron_masses": {"300 K": [0.065, 0.081, null, null], "600 K": [0.072, 0.086, null, null], "900 K": [0.082, 0.092, null, null]}, "highest_power_factor_over_relaxation_time_1e10_W_per_m_K2_s": {"300 K": 0.91, "600 K": 2.5, "900 K": 4.8}, "doping_at_that_power_factor_per_cm3": {"300 K": 1e+18, "600 K": 6e+18, "900 K": 8e+19}, "seebeck_coefficient_at_that_power_factor_microvolt_per_K": {"300 K": -135, "600 K": -129, "900 K": -69}, "with_a_coefficient_of_at_least_100_microvolt_per_K": {"highest_power_factor_over_relaxation_time_1e10_W_per_m_K2_s": {"900 K": 4.8}, "doping_at_that_power_factor_per_cm3": {"900 K": 2e+19}, "seebeck_coefficient_at_that_power_factor_microvolt_per_K": {"900 K": -118}}, "gap_of_these_bands_eV": 0.46}, "structure": {"cell": {"a": 7.952, "b": 13.764, "c": 7.976, "beta": 109.63}, "sites": [["Mg", "4a", 0, 0.0832, 0], ["Hg", "4a", 0.0017, 0.4171, 1.0021], ["Hg", "4a", 0.0029, 0.2491, 0.504], ["Te", "4a", 0.3723, 0.0841, 0.1258], ["Te", "4a", 0.3799, 0.252, 0.6274], ["Te", "4a", 0.3798, 0.4196, 0.1303]], "relaxed_in": "r²SCAN+rVV10", "starting_structure": "a calculated one from the Open Quantum Materials Database"}, "ground_state": {"method": "r²SCAN+rVV10", "program": "dft", "energy_above_hull_meV_per_atom": 13, "magnetic_order": "none"}, "notes_on_the_results": {"notes": ["The undoped crystal's own electrons and holes change the coefficient by 10 μV/K or more up to 10¹⁸ per cm³ at 900 K, and the second set's often at heavier doping and lower temperature too. Those values hang on the gap, and on giving electrons and holes the same relaxation time. r²SCAN usually makes a gap too narrow. HSE06 gives these bands a gap of 0.77 eV.", "The bands have a gap of 0.46 eV, against a gap of 0.70 eV without spin–orbit coupling.", "Within 0.3 eV of their bottom, the conduction bands have minima at Γ (one valley).", "A null Seebeck coefficient at one doping is where the Fermi level would lie over 0.5 eV beyond the gap, which wasn't calculated.", "The highest power factor is sought among the dopings of 10¹⁷ to 10²¹ per cm³ that give the coefficient the carriers' own sign, and leave the Fermi level within 0.5 eV of the gap. At 900 K it is still rising at one of those limits. At 900 K its coefficient is under 100 μV/K in size, so the carriers' own conduction of heat would leave a poor thermoelectric."]}, "run_times": {"this_property": ["r²SCAN single point, 2 runs (12 atoms): 11 s (3×3×3 k-mesh) and 1.9 min (96 k-points) on 4 vCPUs (AMD EPYC).", "r²SCAN single point with band energies, 2 runs (12 atoms, 63 k-points): 37 s (bands at 5 k-points) and 87 s (bands at 84 k-points) on 4 vCPUs (Intel Xeon 6975P-C).", "r²SCAN+SOC single point with band energies, 4 runs (12 atoms, 60 k-points): from 55 s (bands at 32 k-points) to 4.1 min (bands at 190 k-points) on 16 vCPUs (AMD EPYC), summing to 7.7 min.", "BoltzTraP2, band interpolation and Boltzmann transport (12 atoms, 14 bands, 342 irreducible k-points): 13 s on 4 vCPUs (AMD EPYC).", "BoltzTraP2, band interpolation and search for valleys (12 atoms, 14 bands, 342 irreducible k-points): 9 s on 4 vCPUs (AMD EPYC).", "Together these used 2.4 vCPU-hours."]}}